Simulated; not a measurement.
{"formula": "NaAgF6", "space_group": "R-3", "property": "band gap under pressure", "method": {"name": "r²SCAN, from cells of slightly less and more volume with the shape and atoms relaxed, at 0 K", "program": "dft", "known_error": "In our tests of r²SCAN on nine mostly stiff crystals without moments, the gap's dE/d ln V was on average 1.0 eV from the measured one and its dE/dP 7 meV per GPa, though a soft crystal's error per GPa can be many times that."}, "notes": ["The remaining notes are on the crystal's structure and ground state.", "In our tests on oxides and fluorides of Cu or Ag that is beyond divalent, the gap in r²SCAN was typically 45 to 65% narrower than HSE06's, which may itself be too wide."], "caution": "Some of these results are doubtful; see the notes after them.", "values": {"gap_slope_with_pressure_meV_per_GPa": -44.3, "gap_slope_with_log_volume_eV": 0.78, "least_direct_gap_slope_with_log_volume_eV": 0.93, "hydrostatic_bulk_modulus_GPa": 17.6}, "structure": {"cell": {"a": 5.122, "c": 14.635}, "sites": [["Na", "3a", 0, 0, 0], ["Ag", "3b", 0, 0, 0.5], ["F", "18f", 0.0231, 0.3787, 0.0913]], "relaxed_in": "r²SCAN", "starting_structure": "a calculated one from the Alexandria database"}, "ground_state": {"method": "r²SCAN", "program": "dft", "energy_above_hull_meV_per_atom": 0, "band_gap_eV": 2.08, "magnetic_order": "none"}, "notes_on_the_results": {"notes": ["With 2% less and more volume (steps of 0.02 in ln V), and the shape and atoms relaxed, the pressure changes by +0.38 and −0.32 GPa, which is a bulk modulus of 17.6 GPa. Each 1% of volume changes a by 0.43% and c by 0.15%.", "The r²SCAN gap changes by −16 meV when squeezed and by +15 meV when stretched, so dE/d ln V is 0.78 eV and dE/dP is −44.3 meV per GPa.", "The least direct gap changes by −19 meV when squeezed and by +18 meV when stretched, so its dE/d ln V is 0.93 eV and its dE/dP is −52.8 meV per GPa.", "A slope of under 1 eV in the volume is within the method's error, so even its sign is unsure."]}, "run_times": {"this_property": ["r²SCAN relaxation in a fixed cell, 7 runs (8 atoms, 432 k-points): from 4 s (1 step) to 14 s (4 steps) on 16 vCPUs, summing to 55 s.", "r²SCAN single point with band energies, 3 runs (8 atoms, 98 k-points, bands at 52 k-points): 10 s each on 4 vCPUs (Intel Xeon), summing to 30 s.", "Together these used 17 vCPU-minutes."]}}